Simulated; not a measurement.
{"material": "amorphous SiO₂/largely crystalline HfO₂ with an oxide layer of 75% Sn and 25% Tc", "family": "dipole layers between amorphous silica and largely crystalline hafnia", "design": {"dopant": "Tc", "codopant": "Sn", "share": 75}, "added_cations_1e14_per_cm2": {"Sn": 5.44, "Tc": 1.81}, "method": "Learned potentials made this structure. NEP89 quenched the two films, and PET-MAD relaxed them, and then, with every mass set to 25 u, melted the middle of the stack at 5000 K, held it at 3200 K for 4.5 ps, cooled it to 1400 K in 9 ps and then to 100 K, and relaxed it. r²SCAN at 500 eV (PAW, Γ point, dipole correction) then relaxed it for up to 12 steps, towards 0.12 eV/Å. Atoms tagged 0 stayed where the potentials put them, and those tagged 2 moved as one body. The undoped stacks' and crystalline oxides' values were calculated beforehand in the DFT code, with the same PAW files. A threshold shift is the vacuum step of a blank, which is the same stack with a layer of HfO₂, less this stack's. In trials with Tc alone, no chain of bonds joined the silica to the hafnia in 8 of 11 cells. The shift of such a cell is that of two separate faces with the oxide between them, and not of a bonded gate stack.", "check_against_measurements": "This method missed its check: for six elements, differences between mean shifts were 0.32 V off, where 0.25 was allowed and predicting no change gives 0.44. That supports a large change's direction, and not its size. The other quantities are unchecked. No measured shift was compared for Sn. No measured shift was compared for Tc.", "limits": "There is no silicon channel, gate metal or fixed charge, and the layer was put at the interface by hand. The potentials have no explicit long-range electrostatics. PET-MAD's energies favour large dipoles more than r²SCAN's do, so it probably exaggerates differences between layers. The slab's free faces can set its gap. The melt's height is fixed by an assumed volume for each oxide, which the added thickness mostly repeats.", "note": "This is one small glass. Its step scatters from glass to glass by 0.6 to 1.2 V, depending on the layer, so only the mean of many is a prediction. A state's shares are as the DFT code divides it among the atoms, and another division would give other shares.", "zero_of_the_shifts": "The blank only adds HfO₂ to HfO₂, which should shift nothing, yet its vacuum step lies 0.26 ± 0.05 V from that of the stack with no layer, for an unknown cause. So the zero of these shifts is unsure by about that much, and those from the blank were mostly more negative than the measured ones.", "threshold_shift_of_all_cells_V": {"mean": 0.016, "standard_error": 0.079, "cells": 110, "mean_from_the_stack_with_no_layer": 0.303}, "r2SCAN": {"vacuum_step_hafnia_less_silica_eV": 0.117, "slab_gap_eV": 0.826, "highest_filled_state_shares": {"O": 0.95, "Si": 0.0, "Hf": 0.04, "Sn": 0.0, "Tc": 0.0}, "lowest_empty_state_shares": {"O": 0.5, "Si": 0.0, "Hf": 0.01, "Sn": 0.01, "Tc": 0.47}, "threshold_shift_V": -1.701, "largest_force_left_eV_per_angstrom": 0.246, "dopants": {"Sn": {"effective_coordination_number": 5.06, "oxygen_bond_angstrom": 2.028, "share_of_its_oxygens_on_Si": 0.18, "share_of_its_oxygens_on_Hf": 0.64}, "Tc": {"effective_coordination_number": 3.97, "oxygen_bond_angstrom": 1.716, "share_of_its_oxygens_on_Si": 0.0, "share_of_its_oxygens_on_Hf": 0.38}}, "Si_O_Si_bridges": 46, "oxygens_on_one_Si": 4, "O_O_bonds": 0}, "structure_from_the_learned_potentials": {"cell_angstrom": [10.5, 10.5, 30.0], "elements": "O O Si O O O O Si O O O Si O O O Si O Si Si O O O O O O O Si O Si Si O O O Si O O Si O Si O Si O O O O Si O O Si O Si O O O O Si O O Si O O Si Si O O Si Si O Si Si O O O Hf O Hf O Hf Hf Hf Hf Hf O O O O O Hf O O O O O O O Hf O Hf O Hf O Hf O O Hf O Hf O Hf O O O Hf O O O O Hf O O O O O Hf O Hf Hf O O O Hf O Hf O O O O Hf O Hf O O O O O O O Sn O O O Tc Sn O Sn O O O Sn O O O Tc Sn O O O Sn O O O", "tags": "011101100111100111110100110110010101000001100110000011000111101100001101111222121222221211121211222122211122121111222122121211211211111122222121111111111111111111111111111", "positions_angstrom": [[8.967, 6.445, 8.157], [4.344, 0.215, 11.471], [1.667, 3.944, 11.884], [5.093, 6.72, 9.738], [9.405, 0.626, 8.044], [0.191, 7.093, 13.859], [9.365, 4.867, 10.314], [9.169, 3.607, 6.288], [5.308, 5.463, 5.33], [4.595, 5.191, 11.845], [6.696, 9.453, 11.917], [7.503, 8.077, 11.612], [2.467, 9.558, 12.681], [7.286, 8.563, 7.921], [1.901, 3.538, 7.57], [3.369, 9.437, 11.312], [8.355, 10.473, 10.36], [2.043, 4.367, 8.948], [9.597, 0.75, 9.662], [2.916, 9.502, 9.754], [4.008, 9.13, 7.41], [3.613, 4.748, 9.089], [6.119, 5.39, 7.762], [0.86, 5.498, 8.831], [0.267, 10.435, 10.497], [7.698, 1.166, 12.89], [3.455, 10.267, 8.406], [8.033, 3.587, 12.006], [10.296, 8.865, 10.79], [6.698, 5.622, 6.21], [3.082, 10.198, 5.248], [9.546, 2.271, 10.173], [2.336, 0.606, 7.582], [7.322, 0.386, 11.523], [7.866, 4.524, 5.863], [0.16, 3.461, 12.277], [9.377, 0.523, 6.417], [7.292, 7.122, 5.855], [1.704, 3.716, 5.968], [3.676, 7.601, 5.115], [1.979, 0.696, 5.987], [9.101, 8.426, 11.922], [6.386, 7.01, 12.172], [3.804, 6.419, 7.294], [4.608, 0.813, 8.928], [4.445, 3.606, 12.171], [6.457, 1.428, 10.668], [8.884, 2.026, 5.964], [8.414, 7.812, 8.832], [9.402, 3.874, 7.874], [4.685, 5.792, 8.486], [0.396, 0.261, 5.839], [1.744, 3.527, 10.298], [2.924, 3.296, 12.715], [2.661, 4.949, 5.405], [9.754, 5.168, 8.778], [0.123, 4.007, 5.606], [1.794, 5.521, 12.066], [7.309, 2.742, 13.17], [7.57, 7.486, 10.134], [9.785, 8.518, 9.278], [7.172, 8.71, 6.287], [9.424, 3.518, 11.205], [4.399, 2.819, 10.744], [8.358, 9.813, 5.918], [4.127, 9.036, 5.794], [3.829, 6.07, 5.712], [2.122, 2.226, 5.411], [5.043, 6.643, 11.348], [4.892, 1.342, 10.419], [5.762, 9.239, 5.621], [1.072, 7.997, 11.177], [7.072, 4.438, 21.121], [5.162, 0.15, 17.214], [4.448, 4.878, 14.498], [3.763, 9.489, 23.351], [0.262, 5.608, 24.831], [2.01, 1.652, 24.454], [0.131, 8.557, 19.561], [7.259, 4.245, 23.361], [1.899, 0.064, 17.467], [2.011, 6.904, 24.459], [9.001, 5.655, 22.879], [7.263, 8.052, 24.885], [8.999, 0.404, 22.868], [0.261, 8.05, 24.881], [5.534, 9.614, 19.034], [0.261, 4.242, 23.356], [9.109, 7.293, 19.42], [7.653, 3.854, 17.693], [5.723, 1.606, 18.852], [5.514, 8.374, 23.07], [0.14, 9.726, 21.196], [2.01, 5.654, 22.875], [0.252, 1.74, 21.073], [7.222, 8.293, 19.525], [7.258, 2.8, 24.883], [7.26, 9.491, 23.351], [9.008, 3.128, 23.067], [8.916, 0.748, 20.834], [9.01, 8.374, 23.067], [0.26, 9.49, 23.352], [7.255, 0.358, 24.825], [2.143, 4.053, 19.203], [3.775, 8.383, 19.532], [8.824, 9.971, 19.238], [9.007, 1.654, 24.453], [5.509, 3.128, 23.069], [3.709, 2.859, 18.812], [5.512, 5.656, 22.877], [0.475, 4.422, 21.18], [4.911, 10.181, 15.254], [5.442, 5.659, 20.635], [5.262, 4.075, 19.216], [3.762, 0.355, 24.824], [2.013, 3.125, 23.064], [0.261, 2.798, 24.876], [0.248, 3.24, 19.563], [5.508, 0.405, 22.865], [3.761, 8.049, 24.881], [1.466, 7.285, 20.188], [2.011, 8.375, 23.067], [7.248, 9.67, 21.182], [5.512, 6.904, 24.464], [3.689, 1.658, 20.505], [8.457, 5.849, 18.016], [5.509, 1.65, 24.454], [3.773, 9.671, 21.192], [9.076, 9.115, 15.12], [0.253, 0.357, 24.824], [5.496, 0.468, 20.704], [5.779, 2.867, 16.006], [1.927, 0.63, 20.789], [3.595, 1.4, 17.344], [0.22, 9.26, 17.596], [7.067, 1.69, 21.075], [7.258, 5.608, 24.841], [9.01, 6.905, 24.463], [3.758, 2.797, 24.883], [3.761, 4.241, 23.358], [2.008, 0.402, 22.871], [3.716, 6.402, 19.544], [3.761, 5.607, 24.833], [1.48, 1.604, 18.831], [6.165, 5.677, 16.453], [7.932, 6.772, 14.118], [3.559, 9.234, 17.527], [8.83, 9.98, 17.144], [1.785, 10.435, 15.507], [7.606, 8.404, 17.495], [9.943, 4.77, 18.567], [5.048, 4.465, 16.012], [2.133, 5.5, 20.671], [8.887, 2.309, 19.458], [7.947, 2.385, 16.362], [3.684, 4.306, 17.064], [6.864, 6.249, 19.12], [5.528, 7.696, 20.559], [7.025, 3.124, 19.585], [7.973, 3.178, 14.572], [3.893, 7.842, 11.662], [9.601, 1.306, 16.714], [9.295, 7.423, 14.822], [3.226, 9.505, 14.623], [5.695, 3.01, 13.034], [3.786, 4.557, 21.324], [2.016, 9.657, 19.391], [1.974, 7.293, 12.767], [7.114, 0.572, 16.675], [2.937, 7.56, 14.45], [9.493, 6.567, 16.322]]}, "structure_after_r2SCAN": {"cell_angstrom": [10.5, 10.5, 30.0], "elements": "O O Si O O O O Si O O O Si O O O Si O Si Si O O O O O O O Si O Si Si O O O Si O O Si O Si O Si O O O O Si O O Si O Si O O O O Si O O Si O O Si Si O O Si Si O Si Si O O O Hf O Hf O Hf Hf Hf Hf Hf O O O O O Hf O O O O O O O Hf O Hf O Hf O Hf O O Hf O Hf O Hf O O O Hf O O O O Hf O O O O O Hf O Hf Hf O O O Hf O Hf O O O O Hf O Hf O O O O O O O Sn O O O Tc Sn O Sn O O O Sn O O O Tc Sn O O O Sn O O O", "tags": "011101100111100111110100110110010101000001100110000011000111101100001101111222121222221211121211222122211122121111222122121211211211111122222121111111111111111111111111111", "positions_angstrom": [[8.967, 6.445, 8.157], [4.267, 0.25, 11.489], [1.588, 3.98, 11.938], [5.034, 6.754, 9.728], [9.405, 0.626, 8.044], [0.185, 7.584, 14.159], [9.341, 4.863, 10.312], [9.169, 3.607, 6.288], [5.308, 5.463, 5.33], [4.47, 5.232, 11.814], [6.642, 9.473, 11.889], [7.441, 8.088, 11.597], [2.33, 9.604, 12.672], [7.286, 8.563, 7.921], [1.901, 3.538, 7.57], [3.284, 9.477, 11.34], [8.275, 10.511, 10.338], [2.044, 4.374, 8.951], [9.54, 0.768, 9.668], [2.876, 9.532, 9.759], [4.008, 9.13, 7.41], [3.62, 4.733, 9.067], [6.119, 5.39, 7.762], [0.86, 5.498, 8.831], [0.198, 10.453, 10.521], [7.608, 1.199, 12.897], [3.455, 10.267, 8.406], [8.005, 3.621, 12.086], [10.244, 8.882, 10.8], [6.698, 5.622, 6.21], [3.082, 10.198, 5.248], [9.472, 2.286, 10.188], [2.336, 0.606, 7.582], [7.259, 0.418, 11.524], [7.866, 4.524, 5.863], [0.104, 3.422, 12.285], [9.377, 0.523, 6.417], [7.292, 7.122, 5.855], [1.704, 3.716, 5.968], [3.676, 7.601, 5.115], [1.979, 0.696, 5.987], [9.036, 8.475, 11.912], [6.295, 7.046, 12.145], [3.804, 6.419, 7.294], [4.608, 0.813, 8.928], [4.362, 3.64, 12.141], [6.391, 1.471, 10.689], [8.884, 2.026, 5.964], [8.414, 7.812, 8.832], [9.402, 3.874, 7.874], [4.685, 5.792, 8.486], [0.396, 0.261, 5.839], [1.718, 3.618, 10.34], [2.864, 3.321, 12.718], [2.661, 4.949, 5.405], [9.754, 5.168, 8.778], [0.123, 4.007, 5.606], [1.604, 5.54, 12.281], [7.212, 2.771, 13.213], [7.562, 7.468, 10.13], [9.767, 8.537, 9.277], [7.172, 8.71, 6.287], [9.363, 3.526, 11.231], [4.32, 2.836, 10.724], [8.358, 9.813, 5.918], [4.127, 9.036, 5.794], [3.829, 6.07, 5.712], [2.122, 2.226, 5.411], [4.942, 6.689, 11.341], [4.832, 1.358, 10.429], [5.762, 9.239, 5.621], [0.988, 7.973, 11.199], [6.358, 4.6, 21.166], [4.489, 0.381, 17.299], [4.092, 5.082, 14.485], [3.022, 9.67, 23.37], [-0.479, 5.789, 24.85], [1.269, 1.833, 24.473], [-0.555, 8.703, 19.576], [6.518, 4.426, 23.38], [1.175, 0.273, 17.453], [1.27, 7.086, 24.478], [8.26, 5.836, 22.898], [6.522, 8.234, 24.905], [8.258, 0.585, 22.887], [-0.48, 8.231, 24.901], [4.871, 9.749, 19.046], [-0.48, 4.423, 23.375], [8.45, 7.415, 19.442], [6.883, 3.945, 17.73], [5.01, 1.767, 18.886], [4.773, 8.555, 23.089], [-0.578, 9.899, 21.199], [1.269, 5.835, 22.895], [-0.467, 1.931, 21.066], [6.524, 8.424, 19.582], [6.518, 2.981, 24.903], [6.52, 9.672, 23.37], [8.266, 3.309, 23.086], [8.224, 0.895, 20.849], [8.269, 8.556, 23.086], [-0.481, 9.671, 23.372], [6.514, 0.539, 24.844], [1.428, 4.279, 19.146], [3.053, 8.544, 19.537], [8.13, 10.082, 19.248], [8.266, 1.835, 24.472], [4.768, 3.309, 23.089], [2.99, 3.057, 18.853], [4.771, 5.838, 22.896], [-0.25, 4.634, 21.143], [4.392, 10.457, 15.324], [4.726, 5.816, 20.688], [4.558, 4.211, 19.31], [3.021, 0.536, 24.843], [1.272, 3.306, 23.084], [-0.48, 2.979, 24.896], [-0.476, 3.445, 19.536], [4.767, 0.586, 22.885], [3.02, 8.23, 24.9], [0.883, 7.533, 20.224], [1.27, 8.556, 23.086], [6.533, 9.82, 21.196], [4.772, 7.085, 24.483], [2.971, 1.827, 20.51], [7.687, 6.064, 17.95], [4.768, 1.832, 24.473], [3.052, 9.831, 21.191], [8.445, 9.142, 15.11], [-0.488, 0.538, 24.843], [4.783, 0.618, 20.738], [5.302, 3.016, 15.862], [1.199, 0.819, 20.801], [2.888, 1.615, 17.365], [-0.434, 9.334, 17.588], [6.366, 1.833, 21.095], [6.517, 5.789, 24.86], [8.269, 7.086, 24.482], [3.017, 2.978, 24.902], [3.02, 4.422, 23.377], [1.267, 0.583, 22.89], [3.03, 6.564, 19.542], [3.02, 5.788, 24.852], [0.76, 1.815, 18.826], [5.952, 5.838, 16.334], [8.092, 6.679, 13.815], [2.886, 9.456, 17.519], [8.167, 10.008, 17.164], [1.217, 10.498, 15.474], [6.994, 8.392, 17.512], [9.158, 4.888, 18.457], [4.716, 4.654, 15.981], [1.42, 5.686, 20.678], [8.177, 2.437, 19.44], [7.46, 2.465, 16.518], [3.374, 4.569, 17.052], [6.175, 6.38, 19.165], [4.82, 7.851, 20.589], [6.328, 3.284, 19.644], [7.726, 3.149, 14.687], [3.793, 7.874, 11.669], [9.067, 1.294, 16.762], [9.087, 7.555, 14.831], [2.771, 9.631, 14.738], [5.613, 3.093, 13.015], [3.04, 4.72, 21.328], [1.306, 9.875, 19.36], [1.855, 7.355, 12.841], [6.52, 0.707, 16.824], [2.835, 7.671, 14.498], [9.066, 6.715, 16.336]]}, "run_times": ["melt and quench of 2 cells with the learned potential PET-MAD, 64 runs (171 atoms): 4,347 to 7,940 s each on 4 vCPUs (AMD EPYC).", "r²SCAN relaxation, 126 runs (171 atoms): 133 to 1,594 s each on 16 vCPUs (AMD EPYC, Intel Xeon).", "HSE06 single point, 4 runs (171 atoms): 742 to 1,314 s each on 16 vCPUs (AMD EPYC)."]}